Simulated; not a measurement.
{"formula": "DyZn2", "space_group": "Imma", "property": "relaxed structure and formation energy", "method": {"name": "r²SCAN", "program": "our DFT code", "known_error": "On compounds of trivalent lanthanides with 4f in the core in our tests, it missed measured volumes by 1.5% and five formation enthalpies by 0.1 eV per atom on average. Its competing phases and elements may have used one too. Put on one zero, their energies agreed within 0.13 meV per atom in nine of ten, but about one magnetic run in fifty ended in another state."}, "notes": ["A learned potential took the relaxation's first steps, and DFT finished it. No distortion of lower symmetry was looked for, except any that an order of spins or orbitals brings, so the crystal may be unstable against one.", "The hull is built from a list of measured and predicted phases of these elements, in the same method. Most of those were relaxed by a learned potential and then loosely by DFT, which in a few left the potential's cell as it was.", "The states at the Fermi level are averaged over about 0.1 eV.", "Dy is calculated as trivalent, with its 4f electrons held in the core, so their moment and levels are left out. Its PAW file is pslibrary's, regenerated with an added f projector that was set by agreement with VASP."], "structure": {"cell": {"a": 4.422, "b": 7.06, "c": 7.497}, "sites": [["Dy", "4e", 0, 0.25, 0.0284], ["Zn", "8h", 0, 0.0433, 0.6659]], "relaxed_in": "r²SCAN", "before_relaxation": {"source": "a calculated one from the Materials Project", "space_group": "Imma", "cell": {"a": 4.439, "b": 7.052, "c": 7.487}, "sites": [["Dy", "4e", 0, 0.25, 0.0305], ["Zn", "8h", 0, 0.0458, 0.666]]}}, "values": {"formation_energy_eV_per_atom": -0.449, "energy_above_hull_meV_per_atom": 0, "band_gap_eV": 0.0, "states_at_fermi_level_per_eV_per_atom": 0.54, "unenhanced_sommerfeld_coefficient_mJ_per_K2_per_mol_of_atoms": 1.27, "density_g_per_cm3": 8.32, "volume_Å3_per_atom": 19.5, "magnetic_order_without_4f_moments": "none", "dimensions_of_bonding": 3, "is_polar": false, "nearest_neighbours_Å": {"Zn–Zn": 2.55, "Dy–Zn": 3.02}, "neighbours": {"Dy": "12 Zn at 3.02 to 3.20 Å and 2 Dy at 3.56 Å", "Zn": "4 Zn (2 at 2.55, 1 at 2.56 and 1 at 2.92 Å) and 6 Dy at 3.02 to 3.20 Å"}, "lowest_mixture_of_other_formulas": [{"formula": "DyZn3", "space_group": "Pnma", "share_of_atoms": 0.667, "formation_energy_eV_per_atom": -0.408, "structure_is_from": "the Materials Project"}, {"formula": "DyZn", "space_group": "Pm-3m", "share_of_atoms": 0.333, "formation_energy_eV_per_atom": -0.383, "structure_is_from": "the Materials Project"}], "energy_above_that_mixture_meV_per_atom": -49}, "notes_on_the_results": {"notes": ["The formation energy is relative to hcp Dy (with weak ferromagnetic 5d moments in r²SCAN; another order or stacking of that metal may lie slightly lower) and hcp Zn.", "Learned potentials relaxed some other structures of this formula and put them higher, and DFT didn't calculate them, so one may still be lower. The nearest are in space groups P6/mmm, P6_3/mmc and Fd-3m, and are estimated to lie about 15, 75 and 80 meV per atom higher.", "The relaxed crystal is itself among the listed phases, one from the Materials Project, and the Materials Project or the COD lists a sample in its space group.", "Formation energies here have false steps from one lanthanide to the next. The energy above the hull mostly cancels these steps. These calculations overstate the lanthanides' contraction. In our r²SCAN tests against measured cells, insulators' volumes were typically 2% too large with Pr or Nd and 1 to 2% too small with Dy to Tm, against 0.5% too large with Y, La or Lu.", "No lower state came from starting with parallel or opposed spins.", "In r²SCAN the crystal came out without moments, but a metal with much Dy can have a lower state with weak 5d moments, as the element has. Its formation energy, and any height above the hull, would then be slightly too high."]}, "run_times": {"relaxation_and_ground_state": ["The learned potential PET-OMat, first guess at the structure, which DFT may not use (6 atoms): 12 s on 4 vCPUs (Intel Xeon).", "Our DFT code, r²SCAN single point, 10 runs: from 4 s (6 atoms, 288 k-points, light settings) to 15 s (12 atoms, 144 k-points, spin-polarised, light settings) on 4 vCPUs (AMD EPYC), summing to 1.7 min.", "Our DFT code, r²SCAN single point, 2 runs (12 atoms, 160 k-points, spin-polarised, light settings): 7 to 9 s each on 16 vCPUs (AMD EPYC).", "Our DFT code, r²SCAN relaxation (6 atoms, 360 k-points, 6 steps): 11 s on 4 vCPUs (AMD EPYC).", "Our DFT code, r²SCAN relaxation (6 atoms, 768 k-points, 5 steps): 8 s on 16 vCPUs (AMD EPYC).", "Our DFT code, r²SCAN single point with band energies (6 atoms, 384 k-points, bands at 317 k-points): 15 s on 16 vCPUs (Intel Xeon).", "Together these used 19 vCPU-minutes."]}}